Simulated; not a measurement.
{"formula": "Ag2Al2TeSe3", "space_group": "C2", "property": "lattice thermal conductivity", "of": {"temperature_K": 600}, "method": {"name": "the phonons' Boltzmann equation with three-phonon, four-phonon and isotope scattering, and wave-like tunnelling between branches, on forces from r²SCAN+rVV10", "program": "The DFT code, phono3py 4.13 and FourPhonon 1.3, with our own scripts for the force constants", "known_error": "In our tests near 300 K, some in PBEsol, crystals that were too anharmonic for this method or had imaginary modes came out at 0.3 to 4 times the measured value."}, "notes": ["Te and Se are ordered here on sites with like surroundings, over which a real sample may mix them at random. The conductivity is the ordered model's. Scattering by disorder is left out, so the disordered alloy's may be several times lower, above all where it mixes unlike masses.", "An element's sites are numbered in the order in which the structure lists them.", "Wavevectors q are in the reciprocal axes of the conventional cell.", "The values leave out spin–orbit coupling.", "The remaining notes are on the crystal's structure and ground state.", "r²SCAN+rVV10 puts Cu's and Ag's filled d levels too high, so such a compound's gap is typically 0.6 to 1.1 eV too narrow, and can close."], "caution": "Some of these results are doubtful; see the notes after them.", "structure": {"cell": {"a": 12.573, "b": 6.013, "c": 6.137, "beta": 117.71}, "sites": [["Ag", "4c", 0.133, 0, 0.873], ["Al", "4c", 0.129, 0.5251, 0.3892], ["Te", "2a", 0, 0.2886, 0], ["Se", "2b", 0, 0.7369, 0.5], ["Se", "4c", 0.2495, 0.2697, 0.7107]], "relaxed_in": "r²SCAN+rVV10", "starting_structure": "a calculated one from the Open Quantum Materials Database"}, "values": {"conductivity_W_per_m_K": null}, "ground_state": {"method": "r²SCAN+rVV10", "program": "dft", "energy_above_hull_meV_per_atom": 29, "magnetic_order": "none"}, "notes_on_the_results": {"notes": ["The conductivity isn't settled, since in displacements as large as thermal motion's at 600 K the cubic forces are 30.3% of the harmonic ones, and we trust force constants of the lattice at rest only up to 30%. The fitted force constants give no imaginary phonon.", "Its phonons' widths are on average 11.3% of their frequencies, where we trust this perturbation theory only up to 8%. Without four-phonon scattering, whose calculated rates are unsure once they are so high, the mean width would be 7.2%. The solution itself came to 0.41 W/(m K), as a mean over directions. That and the figures below may be far off, and count as no values. In our tests, crystals that were too anharmonic mostly came out at 0.4 to 0.9 times their measured conductivities, but CuI at 4 times. The force constants were fitted to the forces in 178 randomly displaced supercells, with Born charges found by perturbation theory with r²SCAN.", "By direction, the solution came to 0.40 W/(m K) along a, 0.41 along b and 0.44 along c, and its principal values are 0.37, 0.41 and 0.44. The lowest lies 10° from the normal to b and c.", "The heat capacity is 1.58 MJ/(m³ K). In displacements as large as classical thermal motion's, the cubic forces are 30% of the harmonic ones. The strongest bonds set that figure, which says little of a loosely held atom. Over all the modes, most of which carry little heat, the phonons' widths are on average 11.3% of their frequencies, and would be 7.2% without four-phonon scattering. Four-phonon collisions make 42% of the scattering of those that carry the heat.", "Half of the heat is carried by phonons below 33 cm⁻¹, and nine tenths below 127, in a spectrum that reaches 380 and whose widest gap runs from 200 to 311. Half is carried by free paths of over 2.2 nm, in modes that hold 1.4% of the heat capacity. Half is carried by phonons that are faster than 1.4 km/s, and half by those that live longer than 1.7 ps. These medians follow whichever modes still carry the heat, so more scattering can raise them.", "By frequency, in steps of 50 cm⁻¹ from zero, the shares of the heat are 70, 14, 8, 2, 0, 0 and 2%, with 3% above 350. By branch, counted from the lowest at each wavevector, the first 6 carry 23, 20, 10, 6, 13 and 5%, and the other 18 together 24%.", "These are the 8 modes with the largest shares of the heat on this mesh of 1,430 wavevectors, each with its number of equivalent wavevectors, its frequency, speed and lifetime, and their joint share: branch 1 at q = (0, 0, 1/11), ×2, 9 cm⁻¹, 1.9 km/s, 33 ps, 2.9%; branch 2 at q = (1/5, 0, −1/11), ×2, 13 cm⁻¹, 2.1 km/s, 21 ps, 2.3%; branch 2 at q = (0, 1/13, 0), ×2, 9 cm⁻¹, 1.9 km/s, 31 ps, 2.0%; branch 1 at q = (0, 1/13, 1/11), ×4, 11 cm⁻¹, 1.6 km/s, 20 ps, 1.9%; branch 2 at q = (0, 1/13, 1/11), ×4, 13 cm⁻¹, 2.0 km/s, 12 ps, 1.9%; branch 1 at q = (1/5, 1/13, 0), ×4, 10 cm⁻¹, 1.5 km/s, 22 ps, 1.9%; branch 1 at q = (1/5, 0, −1/11), ×2, 9 cm⁻¹, 1.6 km/s, 29 ps, 1.8%; branch 1 at q = (1/5, 1/13, −1/11), ×4, 11 cm⁻¹, 1.7 km/s, 14 ps, 1.6%. The modes nearest Γ also stand for the longer waves that the mesh misses, so their shares, and those of the lowest frequencies, depend on the mesh. The four-phonon rates are sampled at random, so the lifetime and share of a mode that is scattered mostly that way can be far off.", "It would be 50% higher without four-phonon scattering, the same with one isotope of each element, and 1% lower by relaxation times, which treat every collision as resisting the flow. Tunnelling between modes gives 44% of it, or 0.18 W/(m K), which is left out of the shares of the heat above. Our own correction for the longest sound waves, which phono3py's mesh samples poorly, gives 6% of the conductivity. In grains of 100 nm, whose walls scatter every phonon, it is 0.39 W/(m K), or 95% as much. Of the heat in those grains, tunnelling aside, half is carried below 37 cm⁻¹ and nine tenths below 135, and the lowest three branches carry 48%. With the bulk crystal's tunnelling, the conductivity within such a grain is 0.38 W/(m K) along a, 0.39 along b and 0.41 along c. Tunnelling isn't calculated again for the mean values without four-phonon scattering, with one isotope of each element and in grains, but is held at 0.18 W/(m K).", "By the fitted force constants, the lowest optical mode at Γ is 23 cm⁻¹, with 63% of its kinetic energy on Ag, 21% on Se (12% on Se2) and 14% on Te; and the lowest mode of the waves that double the cell, at the zone-boundary point q = (1, 0, 0), is 23 cm⁻¹, with 66% of its kinetic energy on Ag, 22% on Se (18% on Se2) and 12% on Te. Under 40 cm⁻¹ the fit can be off by tens of cm⁻¹, and can hide a weak instability.", "At 600 K its phonons are strongly damped. Heat then also shifts their frequencies, which is left out, and can change the value by a third or more.", "A separate calculation of its harmonic spectrum, by frozen waves, found no imaginary mode at its own wavevectors."]}, "run_times": {"this_property": ["Drawing of randomly displaced supercells: 1 s on 4 vCPUs (Intel Xeon).", "r²SCAN+rVV10 single point, 144 runs: from 9 s (32 atoms, 2×2×2 k-mesh) to 42 s (40 atoms, 2×2×2 k-mesh) on 16 vCPUs, summing to 37 min.", "r²SCAN+rVV10 single point, 38 runs (24 atoms): from 17 s (9 k-points) to 26 s (12 k-points) on 4 vCPUs (AMD EPYC), summing to 14 min.", "r²SCAN DFPT permittivity and Born charges with their ground state (8 atoms, 75 k-points, 7×7×7 k-mesh for the density and further k-points of its own for the field's response): 63 s on 16 vCPUs (AMD EPYC).", "phono3py and FourPhonon, phonon Boltzmann transport with three-phonon scattering and randomly sampled four-phonon processes, after a fit of force constants to given forces (8 atoms, 1,430 three-phonon q-points): 6.0 min on 16 vCPUs (AMD EPYC).", "Together these used 13 vCPU-hours."]}}